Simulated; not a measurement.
{"formula": "Ta4W3Mo4", "space_group": "C2/m", "property": "electric field gradients and quadrupole couplings", "method": {"name": "r²SCAN", "program": "dft", "known_error": "In our tests on 74 crystals, 83 quadrupole couplings of various elements lay typically 10% from the measured ones, and within 25% four times in five, though small ones can be far off."}, "notes": ["The gradients are for atoms at rest. Vzz is the tensor's principal value of largest size. A coupling is the size of eQVzz/h, for the isotope's tabulated quadrupole moment Q (Stone, IAEA, INDC(NDS)-0833, 2021). A site's number counts its element's sites in the structure's order.", "Spin–orbit coupling is left out, which can move the gradients at and beside Ta and W. In our tests it moved some heavy elements' by next to nothing, and Bi's in Bi₂Se₃ by over half.", "We haven't compared a gradient at W1 and W2 with measurement, so the known error doesn't cover it."], "caution": "Some of these results are doubtful; see the notes after them.", "structure": {"cell": {"a": 28.688, "b": 4.509, "c": 2.802, "beta": 93.48}, "sites": [["Ta", "4i", 0.0899, 0, 0.7177], ["Ta", "4i", 0.2733, 0, 0.1996], ["W", "2a", 0, 0, 0], ["W", "4i", 0.3647, 0, 0.898], ["Mo", "4i", 0.1806, 0, 0.4462], ["Mo", "4i", 0.455, 0, 0.6424]], "relaxed_in": "r²SCAN", "starting_structure": "a calculated one from the Alexandria database"}, "values": {"sites": {"Ta1": {"Vzz_1e21_V_per_m2": 2.72, "asymmetry": 0.04, "isotope": "181Ta", "quadrupole_coupling_size_MHz": 208, "highest_NQR_line_MHz": 44.6}, "Ta2": {"Vzz_1e21_V_per_m2": -3.91, "asymmetry": 0.89, "isotope": "181Ta", "quadrupole_coupling_size_MHz": 299, "highest_NQR_line_MHz": 58.7}, "W1": {"Vzz_1e21_V_per_m2": -6.0, "asymmetry": 0.09}, "W2": {"Vzz_1e21_V_per_m2": -2.69, "asymmetry": 0.11}, "Mo1": {"Vzz_1e21_V_per_m2": 1.68, "asymmetry": 0.32, "Vzz_axis": "at 89° to its shortest bond (to W)", "isotope": "95Mo", "quadrupole_coupling_size_MHz": 0.896, "highest_NQR_line_MHz": 0.263}, "Mo2": {"Vzz_1e21_V_per_m2": 1.22, "asymmetry": 0.05, "Vzz_axis": "at 71° to its shortest bond (to W)", "isotope": "95Mo", "quadrupole_coupling_size_MHz": 0.649, "highest_NQR_line_MHz": 0.195}}}, "ground_state": {"method": "r²SCAN", "program": "dft", "energy_above_hull_meV_per_atom": 76, "magnetic_order": "none"}, "notes_on_the_results": {"notes": ["At Mo1, a coarser mesh of k-points changes the gradient by 18%.", "At Mo2, a coarser mesh of k-points changes the gradient by 18%.", "By Löwdin's projections, Mo1's d orbitals hold 5.33 electrons, and dxy + dx²−y² − (dxz + dyz)/2 − dz² is +0.03, with z along the axis of Vzz; Mo2's d orbitals hold 5.29 electrons, and dxy + dx²−y² − (dxz + dyz)/2 − dz² is +0.02, with z along the axis of Vzz. These counts move charge from anions to cations, so they compare only between sites with like neighbours, and to about 0.03 electron. A positive imbalance makes Vzz more positive, but uneven p orbitals, which aren't counted, often outweigh it.", "At Ta1, Ta2, W1 and W2, a coarser mesh of k-points may change the gradient by up to a quarter, or by 0.04 × 10²¹ V/m² where it is small.", "Where the asymmetry is near 1, Vzz's sign and axis say little."]}, "run_times": {"this_property": ["r²SCAN single point with electric field gradients, 2 runs (11 atoms): 13 s (504 k-points) and 22 s (1,080 k-points) on 16 vCPUs (AMD EPYC).", "r²SCAN single point (11 atoms, 504 k-points): 17 s on 16 vCPUs (AMD EPYC).", "Together these used 14 vCPU-minutes."]}}